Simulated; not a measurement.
{"formula": "Rb2MoBr2F4", "space_group": "I4/mmm", "property": "magnetic ground state among collinear orders", "method": {"name": "r²SCAN+U+rVV10 (U = 2.7 eV on Mo)", "program": "dft", "known_error": "On oxides and halides with a U in our tests, it told rightly whether a magnet has a net moment or is an antiferromagnet in 158 of 184, missed measured ordered moments by 0.3 μB on average, and gave an order to 10 of 11 that really have none. Its competing phases and elements may have used any of our builds. Put on one zero, their energies agreed within 0.13 meV per atom in nine of ten, but about one magnetic run in fifty ended in another state."}, "notes": ["The moments are spins alone, and a site's is that within a sphere whose radius is about 0.4 of its atom's shortest bond. That holds only a third to three quarters of a 4d or 5d ion's spin."], "caution": "Some of these results are doubtful; see the notes after them.", "structure": {"cell": {"a": 7.057, "c": 9.147}, "sites": [["Rb", "4d", 0, 0.5, 0.25], ["Mo", "2a", 0, 0, 0], ["Br", "4e", 0, 0, 0.2854], ["F", "8i", 0.2744, 0, 0]], "relaxed_in": "r²SCAN+U+rVV10 (U = 2.7 eV on Mo)", "starting_structure": "a calculated one, made by putting other elements into a structure from the Materials Project or the Crystallography Open Database and relaxing it with the learned potential PET-OMat"}, "values": {"magnetic_order": "ferromagnetic", "kind_of_order_is_decided_in_this_method": false, "net_moment_μB_per_formula_unit": 2.0, "magnetisation_T": 0.1, "site_moments_μB": {"Mo": 1.06}, "list_of_orders": [{"order": "spins opposed in half of the Mo–Mo pairs at 6.77 Å and half at 7.06 Å", "energy_meV_per_magnetic_atom": -0.2}, {"order": "spins opposed in half of the Mo–Mo pairs at 6.77 Å and all at 7.06 Å", "energy_meV_per_magnetic_atom": -0.1}, {"order": "parallel spins", "energy_meV_per_magnetic_atom": 0}, {"order": "spins opposed in all of the Mo–Mo pairs at 6.77 Å and none at 7.06 Å", "energy_meV_per_magnetic_atom": 0.1}]}, "ground_state": {"method": "r²SCAN+U+rVV10", "program": "dft", "energy_above_hull_meV_per_atom": 0}, "notes_on_the_results": {"notes": ["By their coarse meshes of k-points, the list's energies can be several meV off.", "The lowest orders that were compared lie within 1 meV per magnetic atom of each other, so in this method the crystal would order only below about 10 K, if at all, unless other pairs of spins couple more strongly.", "The magnetic order is undecided, since the lowest states are too close to rank with confidence. One of them has opposed spins and no net moment, and the values are for another.", "No state is clearly lower than this one, of those found from five collinear starts. The list's distances and energies, per Mo, are from rougher runs with fewer k-points, on the structure relaxed from parallel spins. With the full k-points, and relaxed only where that promised a gain, the best other state lies 0.2 meV per Mo lower. That is so slight that parallel spins are shown by convention. The gap depends on the order: in r²SCAN+U+rVV10 and on the same k-points, another state, with opposed spins and no net moment, has a gap that is 0.07 eV wider. The list leaves out the state without moments, which lies at +2090.", "The electrons with a U may settle in several states, and this is the lowest that a search found in this cell.", "The gap in r²SCAN+U+rVV10 may be too narrow, but a U on Mo or W can also open a gap in a crystal that is really a metal."]}}